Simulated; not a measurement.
{"material": "amorphous Ge₂₆Sb₁₃Te₅₅S₆", "family": "selector and phase-change alloys", "design": {"base": "Te", "second": "Sb", "second_percent": 13, "third": "Ge", "third_percent": 26, "fourth": "S", "fourth_percent": 6}, "nominal_atomic_percent": {"Ge": 26.0, "S": 6.0, "Sb": 13.0, "Te": 55.0}, "method": "One cell of this glass, which learned potentials quenched from the melt and DFT then relaxed. One cell's values scatter about the glass's. The melts were cooled under a load, which was chosen to bring six trial glasses near their measured densities. So fast a quench leaves more disorder than a real glass has, and the composition may really crystallise or unmix. VASP then calculated the cells in r²SCAN+rVV10 at one k-point, without spin. A cell counts as relaxed if no force is over 0.15 eV/Å. A learned potential proposes how the ions follow a strain or a field, and directions in which it slides are pinned. That can leave one cell's modulus a fifth too high. The moduli are Voigt's averages, an upper bound. Neighbours are counted within 0.4 Å of the sum of their covalent radii but not across four-membered rings, and their means are over the atoms. The mean bond length averages each kind of bond's median. The formation energy is from the elements' crystals and molecules, whose runs had their own cutoff and k-meshes, with no correction. The electrons' responses are plain r²SCAN's. The spectrum is of independent electrons on a finer mesh, with the empty bands raised by HSE06's shift. Tauc's line is fitted where α is 100,000 to 400,000 per cm. The index is at 1550 nm, from that spectrum alone. The index leaves out the defects' absorption, below the Tauc gap or under 0.25 eV in r²SCAN. A nearly gapless cell's index can be a fifth from the others'.", "check_against_measurements": {"summary": "Against measurements on chalcogenide films and glasses, this method's mean error, and its root-mean-square error in a change, were: density 3% low and 4% (32 cases, and 1 with no value); Young's modulus 14% low and 20% (32 cases); index 7% high and 11% (18 cases); dielectric constant κ 4% high and 24% (8 cases, and 2 with no value); Tauc gap 22% low and 29% (27 cases). Over amorphous materials of all sorts, they were 1% high and 2% for 50 bond lengths, and 1% high and 13% for 53 coordination numbers. Between like materials the Tauc gap did no better than predicting no change. There were too few cases to judge dielectric constant κ. No formation energy or thermal conductivity was compared.", "properties": {"density": {"bar": "met", "least_change_taken_as_resolved": "10%"}, "Young's modulus": {"bar": "missed, with an error in a change of 20%, against a bar of 13% and 44% for predicting no change", "least_change_taken_as_resolved": "22%"}, "refractive index": {"bar": "missed, with an error in a change of 11%, against a bar of 3.5% and 22% for predicting no change", "least_change_taken_as_resolved": "13%"}, "mean bond length": {"bar": "missed, with an error in a change of 2.7% among films, against a bar of 2% and 22% for predicting no change", "least_change_taken_as_resolved": "4%"}, "mean coordination number": {"bar": "missed, with an error in a change of 13% (15% among films), against a bar of 10% and 69% for predicting no change", "least_change_taken_as_resolved": "17%"}}, "failed": {"Tauc gap, between like materials": "an error in a change of 29%, against a bar of 9% and 24% for predicting no change"}}, "atoms_in_the_cell": {"Ge": 27, "S": 6, "Sb": 14, "Te": 57}, "density_g_per_cm3": 5.364, "youngs_modulus_gpa": 21.641, "mean_coordination": 2.769, "mean_bond_length_angstrom": 2.717, "formation_energy_ev_per_atom": 0.004, "bulk_modulus_gpa": 16.961, "shear_modulus_gpa": 8.405, "failures": [], "structure_from_the_learned_potential": {"cubic_cell_side_angstrom": 14.977, "positions_angstrom": {"Ge": [[1.108, 0.112, 14.634], [12.512, 11.479, 7.817], [6.419, 10.776, 3.828], [0.276, 7.734, 8.666], [4.635, 12.319, 9.597], [1.019, 1.921, 4.407], [11.656, 2.622, 12.979], [8.667, 11.691, 13.693], [9.57, 1.73, 1.324], [1.216, 8.331, 0.673], [14.91, 12.346, 11.101], [13.383, 0.447, 5.962], [14.36, 13.845, 3.009], [9.699, 5.054, 8.634], [5.052, 12.089, 11.993], [3.518, 14.44, 2.445], [3.614, 5.694, 1.73], [7.46, 13.663, 2.746], [3.795, 8.501, 10.511], [12.049, 10.857, 12.566], [6.071, 13.458, 6.226], [6.464, 4.521, 3.186], [3.182, 12.572, 13.52], [12.519, 14.611, 10.143], [5.062, 9.796, 7.088], [6.215, 4.692, 6.93], [6.996, 13.266, 12.829]], "S": [[2.227, 14.465, 12.791], [9.479, 6.116, 6.549], [0.247, 1.733, 6.672], [7.79, 12.475, 4.837], [7.566, 3.91, 8.727], [6.166, 14.793, 14.247]], "Sb": [[12.915, 6.331, 14.915], [2.876, 4.801, 9.59], [10.721, 6.512, 11.771], [13.191, 10.298, 1.949], [11.901, 7.681, 6.48], [0.124, 7.361, 4.296], [10.012, 4.562, 4.593], [13.964, 3.946, 7.734], [0.955, 3.747, 12.976], [8.877, 5.232, 0.341], [5.485, 6.875, 4.761], [5.644, 1.24, 8.973], [6.737, 5.346, 10.858], [7.243, 1.599, 12.892]], "Te": [[1.319, 5.529, 7.271], [10.605, 13.141, 9.011], [1.568, 10.675, 12.786], [14.213, 1.833, 14.177], [2.609, 1.542, 1.193], [1.901, 6.967, 11.458], [10.28, 12.598, 0.556], [4.495, 4.61, 14.46], [8.669, 7.369, 9.999], [9.34, 4.115, 12.354], [9.859, 14.715, 6.755], [13.493, 1.316, 3.297], [12.743, 12.16, 4.13], [12.479, 7.796, 3.066], [3.916, 12.248, 1.068], [3.744, 4.026, 3.684], [11.25, 3.711, 1.469], [4.88, 2.558, 11.4], [9.632, 10.795, 11.473], [7.191, 2.824, 1.02], [1.005, 5.818, 1.391], [14.809, 14.103, 9.062], [13.392, 10.286, 10.209], [5.753, 9.608, 12.027], [11.313, 2.094, 6.653], [3.367, 8.96, 14.384], [13.349, 4.78, 5.042], [14.494, 9.218, 6.391], [0.937, 9.86, 2.816], [8.696, 6.569, 2.941], [10.432, 7.741, 14.344], [4.219, 11.675, 5.319], [0.948, 2.746, 10.348], [4.128, 2.96, 7.251], [3.448, 14.444, 8.739], [2.814, 10.474, 9.009], [14.137, 8.755, 14.127], [11.584, 2.014, 10.358], [10.403, 9.875, 7.4], [5.518, 0.377, 3.779], [6.877, 11.728, 8.449], [10.11, 0.488, 14.049], [13.599, 5.21, 12.3], [5.207, 6.99, 8.876], [1.654, 14.09, 4.38], [7.32, 8.896, 5.584], [7.477, 9.788, 0.065], [14.817, 12.991, 0.61], [9.67, 0.184, 3.37], [7.953, 14.675, 10.886], [3.19, 7.949, 5.914], [7.504, 3.048, 5.153], [12.776, 6.537, 8.96], [9.427, 10.31, 2.067], [4.759, 8.004, 2.196], [12.857, 13.531, 12.506], [6.372, 6.513, 13.874]]}}, "structure_relaxed_by_dft": {"cubic_cell_side_angstrom": 15.104, "positions_angstrom": {"Ge": [[1.105, 0.176, 14.759], [12.595, 11.646, 7.881], [6.505, 10.808, 3.852], [0.389, 7.943, 8.639], [4.711, 12.4, 9.614], [1.187, 1.81, 4.491], [11.62, 2.561, 13.179], [8.73, 11.69, 13.805], [9.536, 1.689, 1.364], [1.288, 8.467, 0.735], [15.081, 12.537, 11.167], [13.574, 0.501, 6.023], [14.418, 14.102, 2.944], [9.724, 5.049, 8.769], [5.034, 12.22, 12.049], [3.524, 14.449, 2.426], [3.653, 5.667, 1.761], [7.509, 13.714, 2.778], [3.868, 8.565, 10.524], [12.239, 11.024, 12.596], [6.252, 13.5, 6.28], [6.465, 4.595, 3.245], [3.158, 12.695, 13.59], [12.623, 14.828, 10.187], [5.118, 9.868, 7.175], [6.309, 4.706, 7.048], [7.039, 13.286, 12.941]], "S": [[2.223, 14.627, 12.916], [9.509, 6.166, 6.72], [0.308, 1.822, 6.703], [7.915, 12.466, 4.815], [7.644, 3.861, 8.826], [6.273, 14.773, 14.441]], "Sb": [[13.11, 6.358, 15.059], [2.902, 4.914, 9.618], [10.756, 6.404, 11.864], [13.529, 10.557, 2.022], [11.999, 7.852, 6.579], [15.082, 7.46, 4.269], [10.048, 4.599, 4.796], [14.115, 4.15, 7.657], [0.986, 3.827, 13.081], [8.91, 5.263, 0.429], [5.515, 6.948, 4.814], [5.719, 1.227, 9.098], [6.686, 5.288, 11.016], [7.338, 1.484, 13.124]], "Te": [[1.408, 5.714, 7.224], [10.717, 13.327, 9.059], [1.551, 10.778, 12.828], [14.354, 1.901, 14.226], [2.671, 1.503, 1.229], [1.936, 7.071, 11.477], [10.256, 12.563, 0.643], [4.379, 4.581, 14.556], [8.607, 7.362, 10.247], [9.289, 4.072, 12.521], [9.914, 14.883, 6.798], [13.716, 1.486, 3.34], [12.784, 12.422, 4.086], [12.525, 8.147, 3.075], [3.895, 12.241, 0.986], [3.762, 4.024, 3.758], [11.174, 3.724, 1.505], [4.98, 2.443, 11.558], [9.8, 10.919, 11.565], [7.184, 2.854, 1.027], [1.028, 5.951, 1.484], [14.96, 14.337, 9.154], [13.549, 10.463, 10.235], [5.696, 9.72, 12.104], [11.492, 2.058, 6.874], [3.367, 9.098, 14.444], [13.413, 4.936, 5.0], [14.536, 9.373, 6.391], [1.097, 9.978, 2.918], [8.88, 6.601, 3.02], [10.634, 7.705, 14.388], [4.306, 11.791, 5.411], [0.943, 2.929, 10.403], [4.196, 2.995, 7.392], [3.59, 14.511, 8.623], [2.877, 10.544, 9.027], [14.279, 8.834, 14.363], [11.603, 2.061, 10.527], [10.498, 9.975, 7.627], [5.471, 0.231, 3.889], [6.966, 11.71, 8.517], [10.187, 0.396, 14.237], [13.747, 5.311, 12.47], [5.339, 7.105, 8.908], [1.583, 14.025, 4.322], [7.375, 8.944, 5.646], [7.581, 9.693, 15.089], [14.879, 13.207, 0.541], [9.668, 0.166, 3.442], [8.0, 14.737, 11.014], [3.177, 8.135, 5.846], [7.516, 3.066, 5.191], [13.048, 6.675, 9.0], [9.366, 10.218, 2.092], [4.987, 7.898, 2.134], [12.99, 13.72, 12.533], [6.213, 6.499, 13.82]]}}, "run_times": ["melt and quench on a learned NEP in LAMMPS, and an anneal on PET-MAD-S 1.6, 6 runs (96 to 104 atoms): 1,184 to 1,443 s each on 4 vCPUs (AMD EPYC).", "r²SCAN+rVV10 relaxation in VASP, 6 runs (96 to 104 atoms): 657 to 1,705 s each on 16 vCPUs (AMD EPYC, Intel Xeon).", "r²SCAN response to a field in VASP (96 atoms): 3,322 s on 16 vCPUs (AMD EPYC).", "r²SCAN+rVV10 force constants in VASP (96 atoms): 1,166 s on 16 vCPUs (AMD EPYC).", "r²SCAN+rVV10 elastic constants in VASP, 6 runs (96 to 104 atoms): 818 to 1,713 s each on 16 vCPUs (AMD EPYC, Intel Xeon).", "HSE06 levels in VASP, 4 runs (96 to 104 atoms): 168 to 292 s each on 16 vCPUs (AMD EPYC, Intel Xeon).", "r²SCAN optical spectrum in VASP, 4 runs (96 to 104 atoms): 745 to 1,434 s each on 16 vCPUs (AMD EPYC).", "r²SCAN response to a field in VASP, with no result, 3 runs: 52 to 363 s each on 16 vCPUs (AMD EPYC)."]}